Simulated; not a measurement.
{"formula": "CaP2", "space_group": "P2_1/c", "property": "band gap under pressure", "method": {"name": "r²SCAN, from cells of slightly less and more volume with the shape and atoms relaxed, at 0 K", "program": "dft", "known_error": "In our tests of r²SCAN on nine mostly stiff crystals without moments, the gap's dE/d ln V was on average 1.0 eV from the measured one and its dE/dP 7 meV per GPa, though a soft crystal's error per GPa can be many times that."}, "caution": "The crystal's structure or ground state is in some doubt; see the notes after the results.", "structure": {"cell": {"a": 5.895, "b": 11.537, "c": 7.35, "beta": 127.43}, "sites": [["Ca", "2a", 0, 0, 0], ["Ca", "4e", 0.3135, 0.1687, 0.6988], ["P", "4e", 0.1413, 0.6832, 0.3182], ["P", "4e", 0.2575, 0.6336, 0.9072], ["P", "4e", 0.4306, 0.5973, 0.2666]], "relaxed_in": "r²SCAN", "starting_structure": "a guess, made by putting other elements into another crystal's structure, and relaxing or resizing it with learned potentials"}, "values": {"gap_slope_with_pressure_meV_per_GPa": null, "gap_slope_with_log_volume_eV": null, "least_direct_gap_slope_with_log_volume_eV": null, "hydrostatic_bulk_modulus_GPa": null}, "ground_state": {"method": "r²SCAN", "program": "dft", "energy_above_hull_meV_per_atom": 45, "band_gap_eV": 1.09, "magnetic_order": "none"}, "notes_on_the_results": {"notes": ["Under pressure the stress doesn't follow the strain smoothly, as happens near a transition, so the numbers that follow may be far off, and don't count as results. With 2% less and more volume (steps of 0.02 in ln V), and the shape and atoms relaxed, the pressure changes by +0.82 and −0.43 GPa, which is a bulk modulus of 31.3 GPa. Each 1% of volume changes a by 0.34%, b by 0.31% and c by 0.60%, and the angles too. The r²SCAN gap changes by −51 meV when squeezed and by +2 meV when stretched. Those make no single slope. The squeezed side alone gives a dE/d ln V of 2.54 eV and the stretched side 0.11, and neither counts as a result. The least direct gap changes by +82 meV when squeezed and by −81 meV when stretched, so its dE/d ln V is −4.06 eV and its dE/dP is 129.6 meV per GPa.", "The remaining notes are on the crystal's structure and ground state.", "Learned potentials relaxed some other structures of this formula and put them higher, and DFT didn't calculate them, so one may still be lower.", "At its size, the gap in r²SCAN is typically 20 to 40% too narrow, by our tests, and can be under half the real one."]}, "run_times": {"this_property": ["r²SCAN relaxation in a fixed cell, 7 runs (18 atoms, 100 k-points): from 19 s (5 steps) to 36 s (6 steps) on 16 vCPUs (AMD EPYC), summing to 3.3 min.", "r²SCAN single point with band energies, 3 runs (18 atoms, bands at 37 k-points): from 7 s (24 k-points) to 12 s (20 k-points) on 16 vCPUs (AMD EPYC), summing to 31 s.", "Together these used 61 vCPU-minutes."]}}